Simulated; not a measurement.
{"formula": "GaAlS3", "space_group": "Cc", "property": "lattice thermal conductivity", "of": {"temperature_K": 300}, "method": {"name": "the phonons' Boltzmann equation with three-phonon, four-phonon and isotope scattering, and wave-like tunnelling between branches, on forces from r²SCAN", "program": "The DFT code, phono3py 4.13 and FourPhonon 1.3, with our own scripts for the force constants", "known_error": "In our test of r²SCAN near 300 K on 44 crystals that are bonded in three dimensions, it lay typically 13% above single crystals' measured values and 50% above polycrystals', and one in ten was off by a factor of 2."}, "notes": ["Ga and Al are ordered here on sites with like surroundings, over which a real sample may mix them at random. The conductivity is the ordered model's. Scattering by disorder is left out, so the disordered alloy's may be several times lower, above all where it mixes unlike masses.", "The conductivity is a mean over directions, for the perfect lattice as it is at 0 K, whether or not that survives to this temperature.", "The force constants were fitted to the forces in 142 randomly displaced supercells, with Born charges found by perturbation theory with r²SCAN.", "The strongest bonds set the cubic forces' share, which says little of a loosely held atom.", "The carriers' medians are weighted by the heat that each mode carries, and that of the free path needn't be the product of the other two. These medians follow whichever modes still carry the heat, so more scattering can raise them.", "Branches are counted from the lowest at each wavevector.", "The phonons' mesh has 990 wavevectors, and a listed mode's share of the heat is that of all its equivalent wavevectors together. The modes nearest Γ also stand for the longer waves that the mesh misses, so their shares, and those of the lowest frequencies, depend on the mesh.", "Tunnelling between branches is in the conductivity, and is left out of the shares of the heat and of the medians.", "The grains' walls are taken to scatter every phonon. The values by axis within one grain include tunnelling.", "An element's sites are numbered in the order in which the structure lists them.", "Wavevectors q are in the reciprocal axes of the conventional cell.", "The remaining notes are on the crystal's structure and ground state.", "The gap in r²SCAN is typically 20 to 30% too narrow, by our tests."], "caution": "The crystal's structure or ground state is in some doubt; see the notes after the results.", "structure": {"cell": {"a": 11.277, "b": 6.476, "c": 7.04, "beta": 121.31}, "sites": [["Ga", "4a", 0, 0.0996, 0], ["Al", "4a", 0.1583, 0.4325, 0.4885], ["S", "4a", 0.127, 0.09, 0.3844], ["S", "4a", 0.2933, 0.4208, 0.8701], ["S", "4a", 0.4588, 0.0887, 0.3562]], "relaxed_in": "r²SCAN", "starting_structure": "a calculated one, made by putting other elements into a structure from the Materials Project or the Crystallography Open Database and relaxing it with the learned potential PET-OMat"}, "values": {"conductivity_W_per_m_K": 8.2, "conductivity_by_axis_W_per_m_K": {"a": 8.4, "b": 6.6, "c": 11}, "principal_conductivities_W_per_m_K": [6.6, 7.2, 11], "isotopically_pure_conductivity_W_per_m_K": 8.2, "conductivity_in_100_nm_grains_W_per_m_K": 4.1, "conductivity_by_axis_within_one_100_nm_grain_W_per_m_K": {"a": 4.2, "b": 3.3, "c": 5.5}, "frequency_below_which_heat_is_carried_in_100_nm_grains_cm-1": {"50%": 65, "90%": 139}, "percent_of_heat_by_the_lowest_three_branches_in_100_nm_grains": 74, "lattice_thermal_diffusivity_mm2_per_s": 5.0, "isochoric_heat_capacity_MJ_per_m3_K": 1.63, "heat_carriers": {"median_free_path_nm": 96, "median_speed_km_per_s": 2.7, "median_lifetime_ps": 30, "percent_of_heat_capacity_that_carries_half_the_heat": 0.84}, "frequency_below_which_heat_is_carried_cm-1": {"50%": 48, "90%": 104}, "percent_of_heat_by_frequency_cm-1": {"0 to 20": 9, "20 to 40": 33, "40 to 60": 22, "60 to 80": 19, "80 to 100": 6, "100 to 120": 3, "120 to 140": 3, "over 140": 5}, "percent_of_heat_by_branch": {"1": 33, "2": 30, "3": 23, "4": 2, "5": 2, "6": 1, "7 to 30": 9}, "modes_that_carry_the_most_heat": [{"branch": 3, "at": "q = (1/5, 0, −1/9)", "equivalent_wavevectors": 2, "frequency_cm-1": 32, "speed_km_per_s": 5.1, "lifetime_ps": 80, "percent_of_heat": 2.0}, {"branch": 3, "at": "q = (1/5, 1/11, −1/9)", "equivalent_wavevectors": 4, "frequency_cm-1": 39, "speed_km_per_s": 4.9, "lifetime_ps": 53, "percent_of_heat": 1.9}, {"branch": 1, "at": "q = (1/5, 0, −1/9)", "equivalent_wavevectors": 2, "frequency_cm-1": 19, "speed_km_per_s": 2.9, "lifetime_ps": 240, "percent_of_heat": 1.9}, {"branch": 1, "at": "q = (1/5, 1/11, −1/9)", "equivalent_wavevectors": 4, "frequency_cm-1": 22, "speed_km_per_s": 2.8, "lifetime_ps": 160, "percent_of_heat": 1.9}, {"branch": 3, "at": "q = (0, 1/11, 0)", "equivalent_wavevectors": 2, "frequency_cm-1": 21, "speed_km_per_s": 4.4, "lifetime_ps": 140, "percent_of_heat": 1.8}, {"branch": 3, "at": "q = (0, 1/11, 1/9)", "equivalent_wavevectors": 4, "frequency_cm-1": 42, "speed_km_per_s": 5.3, "lifetime_ps": 40, "percent_of_heat": 1.6}, {"branch": 1, "at": "q = (0, 0, 1/9)", "equivalent_wavevectors": 2, "frequency_cm-1": 18, "speed_km_per_s": 2.9, "lifetime_ps": 210, "percent_of_heat": 1.6}, {"branch": 1, "at": "q = (0, 1/11, 0)", "equivalent_wavevectors": 2, "frequency_cm-1": 13, "speed_km_per_s": 2.7, "lifetime_ps": 330, "percent_of_heat": 1.6}], "heat_capacity_weighted_anharmonic_linewidth_percent_of_frequency": 0.98, "cubic_forces_at_classical_thermal_displacements_percent_of_harmonic": 17, "four_phonon_percent_of_heat_carrying_phonons_scattering": 11, "tunnelling_percent_of_conductivity": 1}, "ground_state": {"method": "r²SCAN", "program": "dft", "energy_above_hull_meV_per_atom": 10, "magnetic_order": "none"}, "notes_on_the_results": {"notes": ["The direction of the lowest principal value lies along b.", "The conductivity would be 14% higher without four-phonon scattering, and unchanged in the relaxation-time approximation.", "Our own correction for the longest sound waves, which phono3py's mesh samples poorly, gives 13% of the conductivity.", "By the fitted force constants, the lowest optical mode at Γ is 83 cm⁻¹, with 68% of its kinetic energy on S (54% on S3 and 10% on S1) and 24% on Ga; and the lowest mode of the waves that double the cell, at q = (1/2, 1/2, 0), is 55 cm⁻¹, with 46% of its kinetic energy on S (20% on S2 and 14% on S1), 42% on Ga and 13% on Al. A mode can be low because its atoms are heavy, so these shares needn't show which atom is held most loosely.", "A separate calculation of its harmonic spectrum, by frozen waves, found no imaginary mode at its own wavevectors.", "The remaining notes are on the crystal's structure and ground state.", "The crystal lies 10 meV per atom above another structure of this formula, one built by analogy with a form of GaCrSe₃, in space group Pnma."]}, "run_times": {"this_property": ["Drawing of randomly displaced supercells: 1 s on 4 vCPUs (Intel Xeon).", "r²SCAN single point, 112 runs: from 5 s (50 atoms, 6 k-points) to 14 s (50 atoms, 12 k-points) on 16 vCPUs, summing to 17 min.", "r²SCAN single point, 34 runs (30 atoms): from 11 s (9 k-points) to 19 s (12 k-points) on 4 vCPUs (AMD EPYC), summing to 8.5 min.", "r²SCAN DFPT permittivity and Born charges with their ground state (10 atoms, 72 k-points, further k-points of its own for the field's response): 17 s on 16 vCPUs (AMD EPYC).", "phono3py and FourPhonon, phonon Boltzmann transport with three-phonon scattering and randomly sampled four-phonon processes, after a fit of force constants to given forces (10 atoms, 990 three-phonon q-points): 6.2 min on 16 vCPUs (AMD EPYC).", "Together these used 6.8 vCPU-hours."]}}